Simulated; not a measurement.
{"formula": "MnPd2", "space_group": "Pnma", "property": "electric field gradients and quadrupole couplings", "method": {"name": "r²SCAN", "program": "dft", "known_error": "In our tests on 74 crystals, none a known magnet or with a U, 83 quadrupole couplings lay typically 10% from the measured ones, but small ones can be far off, and in four salts with nearly degenerate d orbitals Fe's Mössbauer splittings were mostly 1.6 to 3 times too large."}, "notes": ["The gradients are for atoms at rest. Vzz is the tensor's principal value of largest size. A coupling is the size of eQVzz/h, for the isotope's tabulated quadrupole moment Q (Stone, IAEA, INDC(NDS)-0833, 2021). A site's number counts its element's sites in the structure's order.", "The gradients are those of the magnetic state, whose order, uneven filling of the orbitals or slight distortion can give a site a gradient or an asymmetry that the structure's symmetry forbids. Where it makes a site's atoms differ, the largest is given. An NQR line leaves out the hyperfine field of that order, which would split it.", "The remaining notes are on the crystal's structure and ground state.", "r²SCAN can give a metal moments that are too large, or that the real one lacks, and can choose the wrong order.", "r²SCAN's large moments on Mn made several metals' volumes over 5% too large in our tests."], "caution": "Some of these results are doubtful; see the notes after them.", "structure": {"cell": {"a": 5.465, "b": 4.005, "c": 8.144}, "sites": [["Mn", "4c", 0.1465, 0.25, 0.0932], ["Pd", "4c", 0.0956, 0.25, 0.7617], ["Pd", "4c", 0.1428, 0.25, 0.4237]], "relaxed_in": "r²SCAN", "starting_structure": "a calculated one from the Materials Project"}, "values": {"sites": {"Mn": {"Vzz_1e21_V_per_m2": -1.28, "asymmetry": 0.82, "Vzz_axis": "at 51° to its shortest bond (to Pd)", "isotope": "55Mn", "quadrupole_coupling_size_MHz": 10.2, "highest_NQR_line_MHz": 2.77}, "Pd1": {"Vzz_1e21_V_per_m2": null}, "Pd2": {"Vzz_1e21_V_per_m2": null}}}, "ground_state": {"method": "r²SCAN", "program": "dft", "energy_above_hull_meV_per_atom": 0, "magnetic_order": "antiferromagnetic"}, "notes_on_the_results": {"notes": ["In 10²¹ V/m², Vzz comes out as −4.32 (asymmetry 0.55) at Pd1 and +4.42 (asymmetry 0.51) at Pd2. That isn't given as a value, since it's what is left of large parts that cancel, on which our codes have disagreed.", "By Löwdin's projections, Mn's d orbitals hold 5.42 electrons, and dxy + dx²−y² − (dxz + dyz)/2 − dz² is −0.02, with z along the axis of Vzz. These counts move charge from anions to cations, so they compare only between sites with like neighbours, and to about 0.03 electron. A positive imbalance makes Vzz more positive, but uneven p orbitals, which aren't counted, often outweigh it.", "Where the asymmetry is near 1, Vzz's sign and axis say little."]}, "run_times": {"this_property": ["r²SCAN single point with electric field gradients, 2 runs (12 atoms, spin-polarised): 75 s (500 k-points) and 2.4 min (1,056 k-points) on 16 vCPUs.", "r²SCAN single point (12 atoms, 500 k-points, spin-polarised): 75 s on 16 vCPUs (AMD EPYC).", "Together these used 78 vCPU-minutes."]}}